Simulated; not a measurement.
{"formula": "Pb2EuAtF5", "space_group": "P4/nmm", "property": "electric field gradients and quadrupole couplings", "method": {"name": "r²SCAN", "program": "dft", "known_error": "In our tests on 74 crystals, none a known magnet or with a U, 83 quadrupole couplings lay typically 10% from the measured ones, but small ones can be far off, and in four salts with nearly degenerate d orbitals Fe's Mössbauer splittings were mostly 1.6 to 3 times too large."}, "notes": ["The gradients are for atoms at rest. Vzz is the tensor's principal value of largest size. A coupling is the size of eQVzz/h, for the isotope's tabulated quadrupole moment Q (Stone, IAEA, INDC(NDS)-0833, 2021). A site's number counts its element's sites in the structure's order.", "Spin–orbit coupling is left out, which can move the gradients at and beside Pb, Eu and At. In our tests it moved some heavy elements' by next to nothing, and Bi's in Bi₂Se₃ by over half.", "We haven't compared a gradient at Eu with measurement, so the known error doesn't cover it.", "The gradients are those of the magnetic state, whose order, uneven filling of the orbitals or slight distortion can give a site a gradient or an asymmetry that the structure's symmetry forbids. Where it makes a site's atoms differ, the largest is given. An NQR line leaves out the hyperfine field of that order, which would split it.", "The remaining notes are on the crystal's structure and ground state.", "Nearly all the compounds of At from which the hull is built are copies of like elements' compounds, so a missing competing phase is likelier than usual.", "r²SCAN can make the volume of a compound of divalent Eu 5% too small. Spin–orbit coupling, left out unless a result names it, is strong in At. In our r²SCAN tests it raised four astatides' formation energies by 0.2 eV per At atom, lowered KAtF₄'s by as much, and narrowed the astatides' gaps by up to 0.9 eV.", "Going by its formulas, the lowest mixture of competing phases holds more trivalent Eu than the crystal does. r²SCAN binds that ion too weakly, and so puts the crystal too low against that mixture, by up to about 30 meV per atom.", "r²SCAN can choose the wrong magnetic order in a metal."], "caution": "The crystal's structure or ground state is in some doubt; see the notes after the results.", "values": {"sites": {"Pb1": {"Vzz_1e21_V_per_m2": -30.0, "asymmetry": 0.0}, "Pb2": {"Vzz_1e21_V_per_m2": -2.88, "asymmetry": 0.0}, "Eu": {"Vzz_1e21_V_per_m2": 4.6, "asymmetry": 0.0, "Vzz_axis": "along c", "isotope": "151Eu", "quadrupole_coupling_size_MHz": 101, "highest_NQR_line_MHz": 30.2}, "At": {"Vzz_1e21_V_per_m2": 11.0, "asymmetry": 0.0}, "F1": {"Vzz_1e21_V_per_m2": 5.4, "asymmetry": 0.0}, "F2": {"Vzz_1e21_V_per_m2": 2.37, "asymmetry": 0.25}}}, "structure": {"origin_choice": 2, "cell": {"a": 6.021, "c": 9.828}, "sites": [["Pb", "2c", 0.25, 0.25, 0.2542], ["Pb", "2c", 0.25, 0.25, 0.7123], ["Eu", "2a", 0.75, 0.25, 0], ["At", "2b", 0.75, 0.25, 0.5], ["F", "2c", 0.25, 0.25, 0.0242], ["F", "8j", 0.0116, 0.0116, 0.8388]], "relaxed_in": "r²SCAN", "starting_structure": "a guess, made by putting other elements into another crystal's structure, with its cell estimated from like compounds, by learned potentials and a fit to DFT's volumes"}, "ground_state": {"method": "r²SCAN", "program": "dft", "energy_above_hull_meV_per_atom": 83, "magnetic_order": "ferromagnetic", "kind_of_order_is_decided_in_this_method": false}, "notes_on_the_results": {"notes": ["At Pb1, Pb2, At, F1 and F2, a coarser mesh of k-points may change the gradient by up to a quarter, or by 0.04 × 10²¹ V/m² where it is small.", "We haven't compared a gradient at Pb1, Pb2 and At with measurement, so the known error doesn't cover it.", "The remaining notes are on the crystal's structure and ground state.", "The magnetic order is undecided, since the lowest states are too close to rank with confidence.", "r²SCAN puts europium's filled 4f states too high, which often closes a gap, and then makes its magnetic order unreliable. In that functional the crystal's electrons nearly fill whole bands, so the real one may well be a semiconductor.", "Spin–orbit coupling takes the ground state's density of states at the Fermi level from 0.15 to 0.00 per eV per atom."]}, "run_times": {"this_property": ["r²SCAN single point with electric field gradients, 2 runs (18 atoms, spin-polarised): 1.7 min (512 k-points) and 1.9 min (256 k-points) on 16 vCPUs (Intel Xeon)."]}}